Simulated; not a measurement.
{"formula": "CoRh2O4", "space_group": "Fd-3m", "property": "infrared spectrum", "method": {"name": "r²SCAN+U (U = 2.3 eV on Co), from the harmonic vibrations at Γ and the Born charges, with those charges from Berry phases, and with the electronic permittivity in HSE06", "program": "dft", "known_error": "In our tests of r²SCAN on 200 measured infrared and Raman lines of 41 crystals, half of the frequencies were within 1.6% and nine in ten within 7%, soft ones worst, but no intensity was compared with a measurement; none of those tests was on a magnet."}, "notes": ["In our tests HSE06's electronic permittivity was 5% below the measured one in MnO, and 7 to 25% below PBEsol+U's in four oxides.", "By symmetry, the optical modes are A1g + Eg + 3T2g, seen in Raman spectra alone; 4T1u, seen in infrared spectra alone; and 2A2u + 2Eu + T1g + 2T2u, seen in neither.", "Only a few kinds of bond are examined in naming a mode's motion, so it may also stretch others.", "The lines are at their harmonic, transverse frequencies. Stability away from Γ wasn't calculated. Intensities are areas, averaged over directions and for a mole of the formula as it's written. A relative one has the largest as 100, and is null where symmetry forbids the line. Only the main shares of the kinetic energy are given.", "The remaining notes are on the crystal's structure and ground state.", "In our tests on oxides, the gap in r²SCAN with a U missed measured ones by 0.5 eV on average, and was about as often too wide as too narrow.", "r²SCAN+U can choose the wrong magnetic order, or give one to a crystal that really has none."], "structure": {"origin_choice": 2, "cell": {"a": 8.528}, "sites": [["Co", "8a", 0.125, 0.125, 0.125], ["Rh", "16d", 0.5, 0.5, 0.5], ["O", "32e", 0.26, 0.26, 0.26]], "relaxed_in": "r²SCAN+U (U = 2.3 eV on Co)", "starting_structure": "a calculated one from the Materials Project"}, "values": {"infrared_active_lines": 4, "strongest_line_cm-1": 523, "its_intensity_km_per_mol": 3841, "total_intensity_km_per_mol": 4138, "highest_polar_longitudinal_frequency_cm-1": 646, "lines": [{"frequency_cm-1": 181, "symmetry": "T2u", "relative_intensity": null, "raman_active": false, "kinetic_energy": "Rh 87%"}, {"frequency_cm-1": 187, "symmetry": "T2g", "relative_intensity": null, "raman_active": true, "kinetic_energy": "Co 94%"}, {"frequency_cm-1": 195, "symmetry": "T1u", "relative_intensity": 3, "raman_active": false, "kinetic_energy": "Co 64%, Rh 30%"}, {"frequency_cm-1": 286, "symmetry": "Eu", "relative_intensity": null, "raman_active": false, "kinetic_energy": "Rh 97%"}, {"frequency_cm-1": 305, "symmetry": "T1u", "relative_intensity": 0, "raman_active": false, "kinetic_energy": "Rh 79%, Co 17%"}, {"frequency_cm-1": 384, "symmetry": "A2u", "relative_intensity": null, "raman_active": false, "kinetic_energy": "Rh 99%"}, {"frequency_cm-1": 460, "symmetry": "Eu", "relative_intensity": null, "raman_active": false, "kinetic_energy": "O 97%", "motion": "stretches Rh–O"}, {"frequency_cm-1": 470, "symmetry": "T2u", "relative_intensity": null, "raman_active": false, "kinetic_energy": "O 87%", "motion": "stretches Rh–O"}, {"frequency_cm-1": 475, "symmetry": "T1g", "relative_intensity": null, "raman_active": false, "kinetic_energy": "O 100%", "motion": "stretches Rh–O"}, {"frequency_cm-1": 481, "symmetry": "Eg", "relative_intensity": null, "raman_active": true, "kinetic_energy": "O 100%", "motion": "stretches Rh–O"}, {"frequency_cm-1": 505, "symmetry": "T2g", "relative_intensity": null, "raman_active": true, "kinetic_energy": "O 96%", "motion": "stretches Rh–O"}, {"frequency_cm-1": 523, "symmetry": "T1u", "relative_intensity": 100, "raman_active": false, "kinetic_energy": "O 78%, Rh 21%", "motion": "stretches Rh–O"}, {"frequency_cm-1": 553, "symmetry": "T2g", "relative_intensity": null, "raman_active": true, "kinetic_energy": "O 98%", "motion": "stretches Rh–O and Co–O"}, {"frequency_cm-1": 563, "symmetry": "T1u", "relative_intensity": 4, "raman_active": false, "kinetic_energy": "O 91%", "motion": "stretches Rh–O and Co–O"}, {"frequency_cm-1": 598, "symmetry": "A2u", "relative_intensity": null, "raman_active": false, "kinetic_energy": "O 99%", "motion": "stretches Rh–O and Co–O"}, {"frequency_cm-1": 614, "symmetry": "A1g", "relative_intensity": null, "raman_active": true, "kinetic_energy": "O 100%", "motion": "stretches Co–O and Rh–O"}]}, "ground_state": {"method": "r²SCAN+U", "program": "dft", "energy_above_hull_meV_per_atom": 0, "magnetic_order": "antiferromagnetic"}, "notes_on_the_results": {"notes": ["The Born charges, as means over directions and each element's atoms, are 2.53 for Co, 2.98 for Rh and −2.12 for O. A line's dipole needn't follow from the mean Born charges, since their principal values run from 2.51 to 3.91 for Rh. A flat surface's strongest phonon polariton, at which the permittivity is −1, lies at 631 cm⁻¹."]}, "run_times": {"this_property": ["r²SCAN+U finite-difference Γ-point phonons with their ground state (14 atoms, 5×5×5 k-mesh, spin-polarised): 3.5 min on 16 vCPUs (AMD EPYC).", "r²SCAN+U single point with Berry-phase polarisation, 2 runs (14 atoms, 6×6×6 k-mesh, spin-polarised): 66 s to 2.4 min each on 4 vCPUs (AMD EPYC).", "r²SCAN+U single point with Berry-phase polarisation, 3 runs (14 atoms, 6×6×6 k-mesh, spin-polarised): 71 to 77 s each on 16 vCPUs (AMD EPYC), summing to 3.7 min.", "HSE06 single point (14 atoms, 4×4×4 k-mesh, spin-polarised): 77 s on 16 vCPUs (AMD EPYC).", "HSE06 DFPT permittivity and Born charges with their ground state (14 atoms, 4×4×4 k-mesh, 6×6×6 k-mesh for the field's response in a reduced basis, 2×2×2 k-mesh for the exact exchange in that response, spin-polarised): 9.2 min on 32 vCPUs (AMD EPYC).", "Together these used 7.4 vCPU-hours."]}}